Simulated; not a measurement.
{"formula": "Na2Cd2TeO6", "space_group": "C2/m", "property": "refractive index and optical absorption", "method": {"name": "r²SCAN by independent particles, moved to HSE06's gap, without excitons, local fields, phonons or spin–orbit coupling", "program": "dft", "known_error": "In our tests on 54 crystals with direct gaps over 1.2 eV, it missed the refractive index measured below the gap by 3% on average, while Abbe numbers were about a quarter too high, and absorption near the edge was often only half the measured."}, "notes": ["If p, d or f levels of Te form a band edge, spin–orbit coupling mixes them, which can brighten a weak or forbidden transition, though not one that parity forbids, and can shrink the spread between polarisations.", "The onsets share the error of HSE06's gap. In our tests on 31 oxides and halides of Zn, Cd, Ga, In, Ge, Sn or Sb, HSE06's gap was nearly always narrower than the measured one, by 0.55 eV on average.", "The remaining notes are on the crystal's structure and ground state.", "The gap of an oxide of Zn, Cd, In or tetravalent Sn in r²SCAN is often half the real one."], "values": {"refractive_index_at_long_wavelengths": 1.81, "electronic_permittivity": 3.29, "refractive_index_at_589_nm": 1.85, "refractive_index_at_589_nm_by_polarisation": {"nearly perpendicular to the ab plane": 1.79, "along b": 1.88, "at 4° from a": 1.88}, "birefringence_at_long_wavelengths": 0.084, "birefringence_at_589_nm": 0.092, "abbe_number": 31, "onset_of_direct_absorption_at_1_per_μm_eV": 3.98, "onset_above_band_gap_eV": 0.84, "onset_of_direct_absorption_at_10_per_μm_eV": 4.77, "direct_absorption_at_589_nm_per_μm": 0, "efficiency_of_an_ideal_solar_cell_0.5_μm_thick_by_direct_absorption_percent": 0.4}, "structure": {"cell": {"a": 5.781, "b": 9.561, "c": 5.789, "beta": 110}, "sites": [["Na", "4g", 0, 0.1734, 0], ["Cd", "4h", 0, 0.3386, 0.5], ["Te", "2c", 0, 0, 0.5], ["O", "4i", 0.2076, 0, 0.2974], ["O", "8j", 0.2063, 0.1467, 0.7052]], "relaxed_in": "r²SCAN", "starting_structure": "a calculated one, made by putting other elements into a structure from the Materials Project or the Crystallography Open Database and relaxing it with the learned potential PET-OMat"}, "ground_state": {"method": "r²SCAN", "program": "dft", "energy_above_hull_meV_per_atom": 26, "magnetic_order": "none"}, "notes_on_the_results": {"notes": ["Every transition is moved up by 1.05 eV, which makes the least direct gap 3.23 eV, as in HSE06. The band gap in HSE06 is 3.14 eV, and without phonons nothing is absorbed between the two.", "The transition across r²SCAN's least direct gap, at Γ, is forbidden or nearly so: its Kane energy 2|p|²/m is under 0.01 eV. The first transition at that point whose mean Kane energy is 1 eV or more lies 1.23 eV higher.", "Direct absorption that is under 1 per μm, but can still matter in a thick piece, begins at the least direct gap of 3.23 eV.", "Some polarisation reaches 1 per μm at 3.93 eV, and at 4.41 eV all of them do, a spread of 0.48 eV. The first polarisation lies at 26° from a and the last along c, 46° apart.", "Sunlight (AM1.5G) offers 1.2 mA/cm² above the band gap of 3.14 eV, of which a film 500 nm thick on a mirror, with no reflection at its front, absorbs 0.1 by direct transitions. With only the radiative loss of a perfect absorber with that gap, a film's efficiency would be 0.4%."]}, "run_times": {"this_property": ["HSE06 single point with band energies (11 atoms, 4×4×4 k-mesh, bands at 1 k-point): 12 s on 16 vCPUs (AMD EPYC).", "r²SCAN single point with independent-particle optics (11 atoms, 5×5×5 k-mesh, 88 bands, k·p interpolation between the k-points): 54 s on 4 vCPUs (AMD EPYC).", "r²SCAN single point with independent-particle optics (11 atoms, 5×5×5 k-mesh, 1 k-point for the optics, 17 empty bands): 12 s on 4 vCPUs (AMD EPYC).", "Together these used 7.6 vCPU-minutes."]}}